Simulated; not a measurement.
{"step": "AlCl3* → AlCl2* + Cl*", "covered_by": "Me-amd*, 4 in the cell, or 2.2 a nm²", "abbreviations": {"Me-amd": "N,N'-dimethylacetamidinate, C4H9N2"}, "face": "θ-CuAl₂(001)", "about": "Part of a network of reactions for the thermal atomic layer deposition of CuAl2 on itself. The slab was cut from the crystal at rev-vdW-DF2's lattice (a = 6.044, c = 4.870 Å), and is 7.1 Å thick, with its lowest 55% of atoms held and Al outermost. In rev-vdW-DF2 it had the lowest surface energy of 29 endings of 9 low-index faces that aren't polar, each in its smallest cell, at chemical potentials midway between those of the film's equilibria with its two neighbouring solids. In rev-vdW-DF2's tests of this slab with Cl, CO and an adatom, a finer k-mesh than the energies' moved an energy of adsorption by up to 0.07 eV (5.8%), a wider cell (where the site was the same) by 0.02 eV (1.8%), and more held layers by 0.10 eV (8.0%), where the percentages are of those energies' mean size. The film is taken to be this form of the crystal, though it may grow in another, or be amorphous.", "method": "Plane-wave PAW DFT in our DFT code. rev-vdW-DF2 made the structures and vibrations, from starts that learned potentials proposed, and r²SCAN+rVV10, optB88-vdW and RPBE are single points on those structures. optB88-vdW is close kin to rev-vdW-DF2, so their agreement shows little. RPBE has no dispersion, so it binds large fragments too weakly, to the slab and to each other. A star marks what is adsorbed. Energies are electronic, with no zero-point energy unless they say so. PET-MAD ran with D3 dispersion. The slab is Al80Cu30, with its lowest 60 atoms held, in a cell of 1.83 nm² by 25 Å, with a dipole correction. Its k-mesh is 2×2 shifted for structures and 3×3 for energies, which are extrapolated from a Gaussian smearing of 0.2 eV. Each energy had a search for lower electronic states. rev-vdW-DF2's also tested for a magnet, and the other methods have spin only where it found one. In a bond or a structure the slab's atoms are marked (s) and the layer's (l), and z is from the slab's highest atom under the layer alone. Atoms count as bonded within 1.22 times the sum of their covalent radii plus 0.1 Å, and hollows of different stacking aren't told apart. Wavenumbers are with the slab held still, so by the reduced mass the stretch of a bond to one of its atoms is too low, by up to about half where that atom is much the lighter. The layer is held still too, so the stretch of a heavy atom's bond to one of its light atoms can be several times too low. The layer's copies are spectators, and whatever the equation names is added to them. Every structure has that same count, which stay whole on the slab but are arranged anew, and its energy is taken against the layer alone, as its own search arranged it, which needn't be the lowest way. What is added can squeeze the spectators into the rest of a small cell, which can cost more than on a wide face at this coverage. Only a metal atom that is added, bare or in a complex, may bond to spectators, and not if one of its ligands is their like. Any other bond to one counts as another species, and so as another step. Whether such a layer would form, or last at a process's temperature, isn't tested here. Each reactant and product is at its lowest found, in a cell of its own with the whole layer. But AlCl3* was sought by landing the free molecule, so a lower form may lie behind a barrier. A path may pass through such a form, and the values still count from the given one.", "the_layer_alone_in_rev-vdW-DF2": {"copies_by_their_bonds": {"N to 1 Al (×2)": 4}}, "search": "The learned potential PET-MAD began 18 scans and 40 guesses with the bonds half made, tried tops in 64 further arrangements of the spectators, and refined the lowest. DFT tried 2 of its lowest paths, and a lower one may exist. Moves between sites, of the spectators too, are taken to be faster than the step.", "known_errors": ["Against 15 barriers of small molecules on Ru, Rh, Ir and NiAl, derived from measurements (three are those of functionals that match molecular beams, one of them RPBE), the mean absolute error was 0.41 eV (46% of the mean size) in rev-vdW-DF2, 0.50 (55%) in r²SCAN+rVV10, 0.35 (39%) in optB88-vdW and 0.16 (18%) in RPBE. On average rev-vdW-DF2 put the 7 from the gas 0.56 eV (77%) too low, the 5 splittings on the surface 0.29 eV (31%) too low and the 3 recombinations 0.28 eV (22%) too high. In rev-vdW-DF2, 29 differences between them of over 0.2 eV (0.87 on average) were 58% off, and 86% had the right sign. So rev-vdW-DF2 missed our pass mark (0.2 eV and 25%, with differences under 50% off and 85% right in sign). RPBE met it. Trends between faces are barely tested. No measured case had a halogen, a precursor or a large ligand, or was on Mo or a silicide.", "In all 26 whole reactions that were checked against tabulated enthalpies (of metal halides, carbonyls and RuO₄), all four methods put the way from the gaseous precursor to the film too far uphill, by a mean 1.6 to 1.9 eV a molecule (47% to 57% of the mean size). Their spread doesn't show this error, and how it's shared among the steps is unknown.", "That check is of clean faces. Among spectators only two values were checked, water's binding among O on Ru and CO's barrier to burning among O on Rh (with 0.44 of a layer, against the measured 0.5), and the mean absolute error was 0.18 eV (20% of the mean size) in rev-vdW-DF2, 0.33 (37%) in r²SCAN+rVV10, 0.18 (21%) in optB88-vdW and 0.27 (30%) in RPBE. These are too few for a pass.", "A lower arrangement may exist. A fragment that is no step's reactant has seldom had such a start.", "Of 161 random states and tops on covered faces, a search twice as long from another seed found one lower by over 0.1 eV for 29 (18%), by 1.12 eV at most, and only a higher one for 25. It found one for 1 of the 2 that had none.", "In 14 random cases with no spin in the narrower cells, VASP's r²SCAN+rVV10 gave the saddles' heights over their two ends within 0.008 eV of this program's on average (1.0% of their mean size), and 0.04 eV at worst."], "outcome": "The top is a saddle that was converged on DFT's forces, with a negative curvature along its mode. DFT relaxations from its two sides gave the structures before and after it. Those could stop at 0.05 eV/Å, so either may be a shelf and no true minimum.", "top_above_the_reactants_eV": {"covered": {"rev-vdW-DF2": 0.06, "RPBE": 0.16}, "clean": {"rev-vdW-DF2": 0.28, "r²SCAN+rVV10": 0.33, "optB88-vdW": 0.28, "RPBE": 0.26}}, "top_above_the_free_molecule_eV": {"covered": {"rev-vdW-DF2": -2.19, "r²SCAN+rVV10": -2.2, "optB88-vdW": -2.38, "RPBE": -0.54, "range": "1.84 eV, 101% of their mean size (0.19 eV without RPBE)", "signs": "agree"}, "clean": {"rev-vdW-DF2": -1.55, "r²SCAN+rVV10": -1.47, "optB88-vdW": -1.64, "RPBE": -0.87}}, "rise_of_the_top_from_the_clean_face_eV": {"rev-vdW-DF2": -0.64, "r²SCAN+rVV10": -0.73, "optB88-vdW": -0.74, "RPBE": 0.32, "range": "1.06 eV, 174% of their mean size (0.10 eV without RPBE)", "signs": "differ, but only by RPBE's"}, "entrance": "PET-MAD pressed the molecule through the layer onto the slab and lifted it off in several ways, and DFT relaxed only the highest point of the lowest one or two, with the height of its centre held and springs that keep its bonds from stretching far, which can raise it. A point whose layer then moved by over 0.8 Å is passed over, so the easiest way in may be lower. It lay 6.3 Å from the slab, and at -0.24 eV against the free molecule in rev-vdW-DF2. So no clear barrier over the gas was seen, but the potential may hide one further in. The layer moved by up to 0.6 Å in that relaxation, so a point further in may lie higher.", "rates": {"about": "By transition-state theory, at kT/h over the highest in free energy of the top and the two sides, with no tunnelling, diffusion or count of equivalent paths. Where two fragments meet, a constant is per site, and is to be multiplied by both coverages. The adsorbate's atoms vibrate harmonically on a rigid slab, with imaginary modes and those under 50 cm⁻¹ raised to that, which understates the entropy of what is loosely bound. They leave out the layer's own vibrations and the entropy of its arrangements. The products apart have no energy here, so no rise to them is counted.", "°C": [200, 300, 400], "forward": {"rev-vdW-DF2_zero_point_change_to_the_top_eV": -0.02, "rev-vdW-DF2_prefactor_over_the_top_at_300_°C_per_s": "4.6e+12", "log10_rate_constant_per_s": {"rev-vdW-DF2": [12.2, 12.3, 12.4], "r²SCAN+rVV10": [11.9, 12.1, 12.2], "optB88-vdW": [12.0, 12.1, 12.2], "RPBE": [11.1, 11.4, 11.6], "range": [1.1, 0.9, 0.8], "range_without_RPBE": [0.3, 0.2, 0.2]}}, "from_the_gas": {"about": "Of an ideal gas that is trapped at every collision, and then either leaves or takes this step, on 15 sites a nm². It assumes a free way to where the path begins, which may be a ready hole in the layer, so the real chance may be orders of magnitude lower.", "collisions_per_site_and_s_at_10_Pa": [7000.0, 6400.0, 5900.0], "log10_chance_per_collision_if_the_way_in_is_free": {"rev-vdW-DF2": [0.0, 0.0, 0.0], "r²SCAN+rVV10": [0.0, 0.0, 0.0], "optB88-vdW": [0.0, 0.0, 0.0], "RPBE": [0.0, -0.1, -0.2], "range": [0.0, 0.1, 0.2], "range_without_RPBE": [0.0, 0.0, 0.0]}}}, "in_rev-vdW-DF2": {"apart": {"AlCl3*": "Al to 1 Al; Cl to 1 Al"}, "along_the_path": {"before": {"eV_against_the_top_on_the_structures_mesh": -0.11, "parting_Al1–Cl2_Å": 2.27, "bonded": "Al to 2 Al; Cl to 1 Al"}, "top": {"eV_against_the_top_on_the_structures_mesh": 0.0, "parting_Al1–Cl2_Å": 2.67, "bonded": "Al to 3 Al; Cl to 1 Al"}, "after": {"eV_against_the_top_on_the_structures_mesh": -0.1, "parting_Al1–Cl2_Å": 3.88, "bonded": "Al to 2 Al; Cl to 1 Al"}}, "at_the_top": {"bonds_to_the_slab_Å": {"Al1–Al(s)": [2.73, 2.86, 2.94], "Cl2–Al(s)": [2.37]}, "own_bonds_Å": {"Al1–Cl2": 2.67, "Al1–Cl3": 2.19, "Al1–Cl4": 2.2}, "bader_charge_e": -1.18, "bader_charges_e": {"Al1": 1.32, "Cl2": -0.85, "Cl3": -0.82, "Cl4": -0.83}, "work_function_eV": {"the_layer_alone": 2.27, "with_it": 3.05}, "wavenumbers_cm-1": "28 47 57 77 89 101 109 144 173 221 390 429", "to_the_nearest_spectators_Å": ["Cl3–H(l) 2.60", "Cl2–H(l) 2.65", "Cl3–C(l) 3.42"], "structure_Å": "Al1 0.00 0.00 1.96; Cl2 0.61 2.59 2.15; Cl3 -1.39 0.23 3.64; Cl4 1.86 -0.74 2.89; Al(s) -1.18 1.23 -0.43; Al(s) 1.49 0.36 -0.46; Al(s) -0.69 -1.67 -0.08; Al(s) 0.91 3.43 -0.05; H(l) -3.55 -1.21 3.44; H(l) 2.12 4.62 2.93; C(l) -2.90 3.16 2.71"}}, "notes": ["Some of the clean face's values are from a cell of another width."], "doubts": ["Some of these results are doubtful; see the notes after them."], "notes_on_the_results": {"doubts": ["On a rigid slab the saddle has no imaginary mode, so its lowest one is left out of the rates."]}, "run_times": ["a search for a fragment's layers with the learned potential PET-MAD (230 atoms): 6,052 s on 16 vCPUs (AMD EPYC).", "anneals by molecular dynamics, and relaxations with a learned potential, and not DFT (170 atoms): 183 s on one shared H100.", "relaxations with a learned potential, and not DFT (170 atoms): 3 s on one shared H100.", "rev-vdW-DF2 relaxation of a slab in our DFT code, 5 runs (170 atoms): 210 to 326 s each on 16 vCPUs (AMD EPYC, Intel Xeon).", "rev-vdW-DF2 single point on a slab in our DFT code, with a search for lower electronic states, 6 runs (170 to 174 atoms): 35 to 575 s each on 16 vCPUs (AMD EPYC, Intel Xeon).", "a search for a fragment's poses with the learned potential PET-MAD (114 atoms): 880 s on 16 vCPUs (Intel Xeon).", "a search for a step's saddles with the learned potential PET-MAD, 2 runs (114 to 174 atoms): 803 to 2,253 s each on 16 vCPUs (Intel Xeon).", "a search for a fragment's poses among spectators with the learned potential PET-MAD (174 atoms): 1,850 s on 16 vCPUs (Intel Xeon).", "rev-vdW-DF2 search for a saddle and its ends in our DFT code, with the learned potential PET-MAD choosing the steps (174 atoms): 2,027 s on 16 vCPUs (AMD EPYC).", "r²SCAN+rVV10 single point on a slab in our DFT code, with a search for lower electronic states, 3 runs (170 to 174 atoms): 396 to 605 s each on 16 vCPUs (Intel Xeon).", "optB88-vdW single point on a slab in our DFT code, with a search for lower electronic states, 3 runs (170 to 174 atoms): 78 to 120 s each on 16 vCPUs (AMD EPYC, Intel Xeon).", "RPBE single point on a slab in our DFT code, with a search for lower electronic states, 3 runs (170 to 174 atoms): 72 to 196 s each on 16 vCPUs (AMD EPYC, Intel Xeon).", "rev-vdW-DF2 force constants of an adsorbate by finite differences in our DFT code (174 atoms): 990 s on 16 vCPUs (AMD EPYC)."]}